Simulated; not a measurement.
{"formula": "SrTeSe3", "space_group": "Pnma", "property": "infrared spectrum", "method": {"name": "r²SCAN+rVV10, from the harmonic vibrations at Γ and the Born charges, with the response to a field in r²SCAN", "program": "dft", "known_error": "In our tests of r²SCAN on 200 measured infrared and Raman lines of 41 crystals, half of the frequencies were within 1.6% and nine in ten within 7%, soft ones worst, but no intensity was compared with a measurement."}, "notes": ["By symmetry, the optical modes are 10Ag + 5B1g + 10B2g + 5B3g, seen in Raman spectra alone; 9B1u + 4B2u + 9B3u, seen in infrared spectra alone; and 5Au, seen in neither.", "Only a few kinds of bond are examined in naming a mode's motion, so it may also stretch others.", "The lines are at their harmonic, transverse frequencies, and a negative one is imaginary. Stability away from Γ wasn't calculated. Intensities are areas, averaged over directions and for a mole of the formula as it's written. A relative one has the largest as 100, and is null where symmetry forbids the line. Brackets give the direction of the field that is absorbed. Only the main shares of the kinetic energy are given.", "The remaining notes are on the crystal's structure and ground state.", "The ground state's band edges weren't searched for again with spin–orbit coupling, so its gap with that may be too wide. The ground state's two gaps alone don't show whether spin–orbit coupling has inverted the bands."], "caution": "Some of these results are doubtful; see the notes after them.", "structure": {"cell": {"a": 8.624, "b": 4.186, "c": 14.919}, "sites": [["Sr", "4c", 0.0916, 0.25, 0.1743], ["Te", "4c", 0.3311, 0.25, 0.9357], ["Se", "4c", 0.1867, 0.25, 0.7819], ["Se", "4c", 0.3603, 0.25, 0.4996], ["Se", "4c", 0.4711, 0.25, 0.1231]], "relaxed_in": "r²SCAN+rVV10", "starting_structure": "a calculated one from the Alexandria database"}, "values": {"infrared_active_lines": 22, "strongest_line_cm-1": null}, "ground_state": {"method": "r²SCAN+rVV10", "program": "dft", "energy_above_hull_meV_per_atom": 23, "magnetic_order": "none"}, "notes_on_the_results": {"notes": ["In r²SCAN+rVV10 the gap is only 0.17 eV, under the 0.3 eV that we ask of an infrared spectrum. So the spectrum's numbers are only as calculated, and the instability is unsure too. None but the number of lines counts as a value.", "The Born charges, as means over directions and each element's atoms, are 3.01 for Sr, 6.95 for Te and −3.32 for Se. A line's dipole needn't follow from the mean Born charges, since their principal values run from 2.13 to 3.66 for Sr, from 3.25 to 11.57 for Te and from −6.32 to −1.06 for Se.", "An imaginary frequency means that in r²SCAN+rVV10 the crystal would distort along that vibration. Moving the atoms along the vibration at 52i cm⁻¹ would lower the space group to P2_12_12_1.", "The polar mode at 22 cm⁻¹ is so soft that a small error in the forces would move it far.", "Spin–orbit coupling may invert the bands, and these values, which leave it out, could then be far off.", "The remaining notes are on the crystal's structure and ground state.", "The crystal lies 23 meV per atom above another structure of this formula, one built by analogy with a form of SrBiSe₃, in space group P2_12_12_1.", "In r²SCAN+rVV10, a gap as narrow as this crystal's is often half the real one, or less."]}, "run_times": {"this_property": ["r²SCAN+rVV10 finite-difference Γ-point phonons with their ground state (20 atoms, 72 k-points): 10 min on 16 vCPUs (Intel Xeon).", "r²SCAN DFPT permittivity and Born charges with their ground state (20 atoms, 72 k-points, further k-points of its own for the field's response): 4.7 min on 16 vCPUs (Intel Xeon).", "Together these used 4.0 vCPU-hours."]}}